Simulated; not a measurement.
{"formula": "EuSi2", "space_group": "I4_1/amd", "property": "electric field gradients and quadrupole couplings", "method": {"name": "r²SCAN", "program": "dft", "known_error": "In our tests on 74 crystals, none a known magnet or with a U, 83 quadrupole couplings lay typically 10% from the measured ones, but small ones can be far off, and in four salts with nearly degenerate d orbitals Fe's Mössbauer splittings were mostly 1.6 to 3 times too large."}, "notes": ["The gradients are for atoms at rest. Vzz is the tensor's principal value of largest size. A coupling is the size of eQVzz/h, for the isotope's tabulated quadrupole moment Q (Stone, IAEA, INDC(NDS)-0833, 2021).", "Spin–orbit coupling is left out, which can move the gradients at and beside Eu. In our tests it moved some heavy elements' by next to nothing, and Bi's in Bi₂Se₃ by over half.", "We haven't compared a gradient at Eu with measurement, so the known error doesn't cover it.", "The gradients are those of the magnetic state, whose order, uneven filling of the orbitals or slight distortion can give a site a gradient or an asymmetry that the structure's symmetry forbids. Where it makes a site's atoms differ, the largest is given. An NQR line leaves out the hyperfine field of that order, which would split it.", "The remaining notes are on the crystal's structure and ground state.", "r²SCAN puts Eu's filled 4f levels too high, which narrows the gap of a compound of divalent Eu or closes it, and its volume can be 5% too small. It also binds trivalent Eu too weakly, by about 0.6 eV for each Eu atom beyond its usual error, in our test against measurement.", "r²SCAN can choose the wrong magnetic order in a metal."], "caution": "Some of these results are doubtful; see the notes after them.", "values": {"sites": {"Eu": {"Vzz_1e21_V_per_m2": -2.72, "asymmetry": 0.01, "Vzz_axis": "along c", "isotope": "151Eu", "quadrupole_coupling_size_MHz": 59.5, "highest_NQR_line_MHz": 17.8}, "Si": {"Vzz_1e21_V_per_m2": 3.16, "asymmetry": 0.94}}}, "structure": {"origin_choice": 2, "cell": {"a": 4.274, "c": 13.635}, "sites": [["Eu", "4a", 0, 0.75, 0.125], ["Si", "8e", 0, 0.25, 0.2906]], "relaxed_in": "r²SCAN", "starting_structure": "a measured one from the Crystallography Open Database"}, "ground_state": {"method": "r²SCAN", "program": "dft", "energy_above_hull_meV_per_atom": 0, "magnetic_order": "antiferromagnetic"}, "notes_on_the_results": {"notes": ["At Si, a coarser mesh of k-points may change the gradient by up to a quarter, or by 0.04 × 10²¹ V/m² where it is small.", "Where the asymmetry is near 1, Vzz's sign and axis say little.", "The remaining notes are on the crystal's structure and ground state.", "Learned potentials relaxed some other structures of this formula and put them higher, and DFT didn't calculate them, so one may still be lower."]}, "run_times": {"this_property": ["r²SCAN single point with electric field gradients, 2 runs (12 atoms, spin-polarised): 27 s (400 k-points) and 69 s (972 k-points) on 16 vCPUs (AMD EPYC)."]}}